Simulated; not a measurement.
{"formula": "TaRh6Pt2", "space_group": "C2/m", "property": "optical response and colour of a metal", "method": {"name": "r²SCAN", "program": "dft", "known_error": "In our tests on 21 metals, its reflectance near 633 nm missed the measured one by 4 percentage points in the median, but by 19 to 28 in copper, TiN and AuAl₂, and in an earlier test by 38 in VN."}, "notes": ["The spectrum is that of independent particles, without local fields or spin–orbit coupling. The free electrons' damping isn't calculated, but taken as 0.1 eV. The transitions between bands are smeared by 0.1 eV, and their lifetimes, which would smooth peaks and dips, are left out.", "A reflectance is a flat surface's at normal incidence, and the colour is that of its mirror reflection in daylight. They and ε are means over polarisations. The film is free-standing and has that mean ε, and the sunlight is AM1.5G. The sphere is far smaller than the wavelength, and a value for a range is a mean over photon energy.", "The lowest plasmon is taken as the first energy at which ε₁ rises through zero with an ε₂ under 2, or under 5 if that zero is sharp."], "values": {"unscreened_plasma_energy_of_free_electrons_eV": 4.23, "least_unscreened_plasma_energy_over_polarisations_eV": 4.06, "polarisation_of_plasmon_and_onset": "none, as they are those of the mean ε", "lowest_plasmon_eV": null, "interband_onset_eV": null, "reflectance_percent": {"450 nm": 67, "550 nm": 69, "633 nm": 73, "650 nm": 73}, "permittivity_at_633_nm": {"ε1": -19, "ε2": 31}, "interband_ε2": {"0.5 eV": 232, "0.75 eV": 130, "1 eV": 78, "1.25 eV": 57, "1.5 eV": 47, "2 eV": 30, "3 eV": 21, "5 eV": 6.7}, "plasmonic_quality_−ε1/ε2_at_633_nm": 0.61, "colour_CIELAB": {"L*": 87, "a*": 1, "b*": 2, "C*": 2}, "sunlight_absorbed_by_an_opaque_piece_percent": 25, "daylight_through_a_10_nm_film_percent": 13, "width_of_hyperbolic_range_eV": 0.0, "absorption_of_a_small_sphere_in_water_um2_per_um3": {"400 to 700 nm": 9.1, "700 to 1350 nm": 2.2}, "mean_interband_ε2_from_800_to_2500_nm": 97}, "structure": {"cell": {"a": 8.627, "b": 3.867, "c": 8.175, "beta": 107.92}, "sites": [["Ta", "2a", 0, 0, 0], ["Rh", "4i", 0.0021, 0, 0.3319], ["Rh", "4i", 0.3351, 0, 0.1145], ["Rh", "4i", 0.3389, 0, 0.4491], ["Pt", "4i", 0.3333, 0, 0.7774]], "relaxed_in": "r²SCAN", "starting_structure": "a calculated one from the Alexandria database"}, "ground_state": {"method": "r²SCAN", "program": "dft", "energy_above_hull_meV_per_atom": 37, "magnetic_order": "none"}, "notes_on_the_results": {"notes": ["The free electrons' plasma energy is 4.23 eV (4.3 at 24° from a, 4.3 along b and 4.1 at 42° from c). The mean ε₁ first rises through zero at 9.39 eV, but with an ε₂ of 2.3 that is too damped to count as a plasmon. With such a loss a zero counts only if its width is under a fifth of its energy, and this one's width is 5.50 eV. The mean ε has no plasmon up to 24 eV.", "The mean ε₂ of the transitions between bands is already over 1 at 0.3 eV, the lowest energy that is looked at, so no onset is given.", "At 633 nm, depending on the polarisation, the reflectance runs from 68 to 76%, a contrast of 8 points.", "The absorption of a small sphere of it in water has no strong, clear peak between 0.5 and 5 eV, but rises to 64 μm² per μm³ by 5 eV. The sphere's plasmon needs ε₁ near −3.5 and a small ε₂."]}, "run_times": {"this_property": ["r²SCAN single point with independent-particle optics (9 atoms, 576 k-points, 144-point k-mesh for the optics, 163 bands, k·p interpolation between the k-points): 42 s on 16 vCPUs (AMD EPYC)."]}}